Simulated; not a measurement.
{"series": "The residual resistivity of amorphous Ru–Al–N with about 10 at.% N", "what_changes": "the share of Al, in place of Ru", "about": "These values are gathered from the members' own records, and the series may have further members that aren't given here. A pair of members is compared in the methods that have both. The methods disagree on it if two put it in opposite orders, each by more than any stated margin, and it's otherwise too close to tell if one is within that margin. Signs are counted likewise. A percentage is null where the mean size is within the margin. Agreement between methods doesn't show that they're right.", "quantities": [{"quantity": "the residual resistivity, in µΩ·cm", "methods_and_checks": ["The Kubo–Greenwood formula on plane-wave DFT in VASP, with our own extrapolation from an added scattering rate η to none, in three glasses of about 140 atoms that a learned potential quenched, with their atoms at rest after relaxations by a learned potential and then PBEsol. The cells' scatter leaves a value unsure by several per cent or more, in all the methods alike, so close members' order is unsure. We haven't tested the size of the glass's cell, or the speed of its quench. This method missed its lab check on glasses. r²SCAN (or PBEsol, for one with moments) was off by a factor of 1.5 on average, where our limit for passing is 1.35, against the measured resistivities of 14 amorphous alloys of transition metals with Si, Al or N. It was too low for 12 of them, and sevenfold too low for the richest in Si. It also put two of Ti with Si in the wrong order, among three pairs that differ only in composition. All were of two elements, only one had N, and none had Cu, Ru, Rh, Ir, B, C, O or two transition metals."], "members": [{"member": "17.9 at.% Al", "r²SCAN": 138.0, "PBEsol": 132.0, "LDA": 131.0}, {"member": "35.7 at.% Al", "r²SCAN": 206.0, "PBEsol": 194.0, "LDA": 192.0}, {"member": "54.3 at.% Al", "note": "Above about 300 µΩ·cm, localisation and the functionals' too small gaps matter, so the true value may be far higher.", "r²SCAN": 347.0, "PBEsol": 319.0, "LDA": 316.0}], "agreement": {"margin": 10.0, "all methods": {"on_each_member's_sign": {"agree": 3, "disagree": 0}, "on_each_pair's_order": {"agree": 3, "disagree": 0}}, "PBEsol against r²SCAN": {"on_each_member's_sign": {"agree": 3, "disagree": 0}, "on_each_pair's_order": {"agree": 3, "disagree": 0}, "mean_difference": -15.3, "mean_absolute_difference_as_percent_of_the_mean_size": 6.7, "mean_absolute_difference_in_changes_between_members_as_percent_of_their_mean_size": 10.5}, "LDA against r²SCAN": {"on_each_member's_sign": {"agree": 3, "disagree": 0}, "on_each_pair's_order": {"agree": 3, "disagree": 0}, "mean_difference": -17.3, "mean_absolute_difference_as_percent_of_the_mean_size": 7.5, "mean_absolute_difference_in_changes_between_members_as_percent_of_their_mean_size": 11.5}}}]}